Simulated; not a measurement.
{"formula": "AgInSe0.208S1.792", "space_group": "I-42d", "property": "random alloy", "of": {"alloy": "AgIn(Se1-xSx)2", "x": 0.896}, "method": {"name": "r²SCAN+rVV10 on a special quasirandom cell of 96 atoms, at 0 K and without the entropy of mixing; the gap is HSE06's without spin–orbit coupling, self-consistent on one k-point, plus what a dense mesh adds in the end members, and with degenerate band edges averaged", "program": "The DFT code, and icet 4.0 for the arrangement", "known_error": "In our tests on 14 alloys of tetrahedral semiconductors, the gap (with spin–orbit coupling, where that was calculated) was on average 0.2 eV narrower than the measured one (mostly at low temperature); outside the nitrides the bowing was on average 0.1 eV off, and usually too small; and six alloys' interaction parameters lay on average 0.03 eV from those fitted to phase diagrams, usually above."}, "notes": ["The distances are means over each shared site's 4 nearest atoms.", "The formation energy is relative to fcc Ag, fcc In, orthorhombic S₈ and trigonal Se."], "structure": {"cell": {"a": 5.892, "c": 11.315}, "sites": [["Ag", "4a", 0, 0, 0], ["In", "4b", 0, 0, 0.5], [{"Se": 0.104, "S": 0.896}, "8d", 0.2597, 0.25, 0.125]], "relaxed_in": "r²SCAN+rVV10", "starting_structure": "one between the relaxed AgInSe2 and AgInS2, both begun in the structure of AgInSe2, which is a measured one from the Crystallography Open Database"}, "values": {"band_gap_eV": 1.41, "band_gap_with_spin_orbit_eV": 1.4, "gap_type": "direct", "valence_top_at": "Γ", "conduction_bottom_at": "Γ", "bowing_at_this_x_eV": 0.05, "end_members_gaps_in_this_structure_eV": {"AgInSe2": 0.93, "AgInS2": 1.48}, "mixing_energy_meV_per_atom": 1.0, "interaction_parameter_eV_per_shared_site": 0.021, "formation_energy_eV_per_atom": -0.547, "density_g_per_cm3": 5.01, "volume_Å3_per_atom": 24.55, "volume_above_vegards_law_percent": -0.1, "mean_nearest_neighbour_distances_Å": {"Ag–Se": 2.66, "Ag–S": 2.54, "In–Se": 2.58, "In–S": 2.47}}, "ground_state": {"method": "r²SCAN+rVV10", "program": "dft", "energy_above_hull_meV_per_atom": 4}, "notes_on_the_results": {"notes": ["Among measured and predicted phases the hull is of AgInS2 (I-42d), AgIn5S8 (F-43m) and Ag2Se (P2_12_12_1), and lies 3 meV per atom below the end members in this structure, from which the mixing energy is taken.", "The structure is the supercell's average, in AgInSe2's symmetry, and the atoms lie up to 0.27 Å from its sites. A learned potential took the relaxation's first steps, and DFT finished it."]}, "run_times": {"this_property": ["r²SCAN+rVV10 single point, 5 runs (8 atoms): from 6 s (75 k-points, spin-polarised, light settings) to 20 s (200 k-points) on 4 vCPUs, summing to 59 s.", "r²SCAN+rVV10 relaxation (8 atoms, 75 k-points, 5 steps): 15 s on 4 vCPUs (Intel Xeon 6975P-C).", "r²SCAN+rVV10 single point with band energies, 3 runs (8 atoms, 5×5×5 k-mesh): from 12 s to 35 s (both of those: bands at 3 k-points) on 4 vCPUs, summing to 62 s.", "The learned potential PET-MAD, first guess at the structure, which DFT may not use (8 atoms): 17 s on 4 vCPUs (AMD EPYC).", "r²SCAN+rVV10 single point, 5 runs (8 atoms): from 9 s (75 k-points, spin-polarised) to 14 s (96 k-points) on 4 vCPUs (AMD EPYC), summing to 55 s.", "r²SCAN+rVV10 relaxation (8 atoms, 5×5×5 k-mesh, 5 steps): 14 s on 4 vCPUs (AMD EPYC).", "r²SCAN+rVV10 relaxation (96 atoms, 2×2×2 k-mesh, 4 steps): 2.1 min on 16 vCPUs (AMD EPYC).", "r²SCAN+rVV10 single point with band energies, 4 runs (8 atoms): from 7 s (12 k-points, bands at 1 k-point) to 17 s (147 k-points, bands at 70 k-points) on 4 vCPUs (AMD EPYC), summing to 41 s.", "r²SCAN+rVV10 single point with band energies (96 atoms, 1 k-point, bands at 1 k-point): 27 s on 16 vCPUs (AMD EPYC).", "The learned potential PET-MAD, relaxations of the shaken end members, with the choice of their supercell (96 atoms): 3.4 min on 4 vCPUs (AMD EPYC).", "HSE06 single point with band energies, 4 runs (8 atoms, bands at 1 k-point): from 12 s to 17 s (both of those: 75 k-points) on 16 vCPUs (AMD EPYC), summing to 58 s.", "icet and the learned potential PET-MAD, search for a special quasirandom structure, and its relaxation to start DFT from (96 atoms): 53 s on 4 vCPUs (AMD EPYC).", "r²SCAN+rVV10+SOC single point with band energies, 2 runs (8 atoms, 12 k-points, bands at 1 k-point): 14 to 22 s each on 4 vCPUs (AMD EPYC).", "HSE06 single point with unfolded bands (96 atoms, 1 k-point, bands at 1 k-point): 15 min on 32 vCPUs (AMD EPYC).", "Together these used 9.6 vCPU-hours.", "Its runs, timed or not, include those on its pure end members."]}}